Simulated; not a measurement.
{"formula": "K2SnO3", "space_group": "Pnma", "property": "band gap", "method": {"name": "HSE06, without phonons or spin–orbit coupling, but for the values that name the coupling", "program": "dft", "known_error": "In our tests on 31 oxides and halides of Zn, Cd, Ga, In, Ge, Sn or Sb, HSE06's gap was nearly always narrower than the measured one, by 0.55 eV on average."}, "notes": ["The change that spin–orbit coupling makes to the gap is from HSE06 made self-consistent with it."], "values": {"band_gap_eV": 3.93, "gap_type": "direct", "valence_top_at": "Γ", "conduction_bottom_at": "Γ", "least_direct_gap_eV": 3.93, "band_gap_with_spin_orbit_eV": 3.93, "least_direct_gap_with_spin_orbit_eV": 3.93}, "structure": {"cell": {"a": 5.756, "b": 10.344, "c": 7.035}, "sites": [["K", "8d", 0.2334, 0.0879, 0.1135], ["Sn", "4c", 0.2683, 0.25, 0.6602], ["O", "4c", 0.3401, 0.25, 0.392], ["O", "8d", 0.0075, 0.1207, 0.7262]], "relaxed_in": "r²SCAN", "starting_structure": "a measured one from the Crystallography Open Database"}, "ground_state": {"method": "r²SCAN", "program": "dft", "energy_above_hull_meV_per_atom": 0, "band_gap_eV": 2.91, "band_gap_with_spin_orbit_eV": 2.91, "magnetic_order": "none"}, "run_times": {"this_property": ["HSE06 single point with band energies (24 atoms, 24 k-points, bands at 4 k-points): 42 s on 16 vCPUs (AMD EPYC).", "HSE06 single point (24 atoms, 12 k-points): 12 s on 16 vCPUs (AMD EPYC).", "HSE06+SOC single point (24 atoms, 12 k-points): 96 s on 16 vCPUs (AMD EPYC).", "Together these used 40 vCPU-minutes."]}}